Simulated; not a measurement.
{"formula": "RbSH", "space_group": "P2_1/m", "property": "Seebeck coefficient against doping and temperature", "of": {"carriers": "holes"}, "method": {"name": "Boltzmann equation at a constant relaxation time, on r²SCAN's bands with spin–orbit coupling and without rVV10", "program": "The DFT code and BoltzTraP2 26.3.1", "known_error": "In our only tests with gaps over 1 eV in r²SCAN, on three oxides and TiCoSb, whose gaps reach 2.2 eV, it fell short of all 14 measured coefficients, typically by a third."}, "notes": ["BoltzTraP2 interpolated the bands from 172 k-points that symmetry leaves distinct, and misses further points near the edges by about 1 meV.", "Each mass is that of one parabolic band with as many holes and the same conductivity or Seebeck coefficient.", "The values without an axis are for grains of all orientations side by side. In so low a symmetry the axes are the conductivity's principal ones, which are found anew at each doping and temperature.", "While one sign of carrier conducts, the coefficient depends on how the relaxation time changes with energy, and not on its length. The second set of values has scattering in proportion to the density of states, which in doped crystals missed measurements by more, nearly always falling short, and sometimes had the wrong sign.", "Doping only moves the Fermi level in the static crystal's bands, which is crude at 10²¹ per cm³. Phonon drag and polarons are left out, and whether the crystal can be so doped or so heated isn't calculated.", "The remaining notes are on the crystal's structure and ground state.", "A real form can lie above another if it is made at high pressure or temperature. DFT can also misrank two forms, as r²SCAN puts rutile above anatase, and hcp Co above bcc.", "The gap in r²SCAN+rVV10 is typically 20 to 30% too narrow, by our tests."], "caution": "Some of these results are doubtful; see the notes after them.", "structure": {"cell": {"a": 4.498, "b": 5.12, "c": 6.825, "beta": 102.24}, "sites": [["Rb", "2e", 0.2329, 0.25, 0.2619], ["H", "2e", 0.5278, 0.25, 0.8985], ["S", "2e", 0.2644, 0.25, 0.761]], "relaxed_in": "r²SCAN+rVV10", "starting_structure": "a calculated one from the Materials Project"}, "values": {"net_doping_per_cm3": [1e+18, 1e+19, 1e+20, 1e+21], "seebeck_coefficient_microvolt_per_K": {"300 K": [584, 389, 214, 92], "600 K": [722, 524, 330, 161], "900 K": [796, 598, 402, 217]}, "seebeck_coefficient_with_scattering_by_density_of_states_microvolt_per_K": {"300 K": [480, 285, 114, 34], "600 K": [612, 414, 224, 72], "900 K": [693, 495, 299, 122]}, "seebeck_coefficient_by_axis_microvolt_per_K": {"best conducting": {"300 K": [565, 370, 197, 92], "600 K": [710, 513, 320, 162], "900 K": [792, 594, 397, 218]}, "second": {"300 K": [599, 403, 223, 91], "600 K": [725, 527, 333, 157], "900 K": [798, 600, 403, 216]}, "third": {"300 K": [600, 405, 232, 95], "600 K": [734, 536, 342, 164], "900 K": [802, 603, 406, 218]}}, "conductivity_over_relaxation_time_1e18_per_ohm_m_s": {"300 K": [0.014, 0.14, 1.3, 10], "600 K": [0.0097, 0.097, 0.95, 8.0], "900 K": [0.007, 0.07, 0.69, 6.1]}, "conductivity_over_relaxation_time_by_axis_1e18_per_ohm_m_s": {"best conducting": {"300 K": [0.018, 0.18, 1.6, 11], "600 K": [0.011, 0.11, 1.1, 8.9], "900 K": [0.0079, 0.079, 0.78, 6.8]}, "second": {"300 K": [0.014, 0.14, 1.3, 11], "600 K": [0.011, 0.11, 1.0, 8.8], "900 K": [0.0077, 0.076, 0.76, 6.8]}, "third": {"300 K": [0.0089, 0.088, 0.84, 7.7], "600 K": [0.0072, 0.071, 0.7, 6.1], "900 K": [0.0053, 0.053, 0.53, 4.7]}}, "fermi_level_below_the_valence_band_top_eV": {"300 K": [-0.11, -0.05, 0.02, 0.13], "600 K": [-0.29, -0.17, -0.05, 0.09], "900 K": [-0.52, -0.34, -0.16, 0.04]}, "conductivity_mass_in_electron_masses": {"300 K": [2.0, 2.1, 2.2, 2.8], "600 K": [2.9, 2.9, 3.0, 3.5], "900 K": [4.0, 4.1, 4.1, 4.6]}, "seebeck_mass_in_electron_masses": {"300 K": [2.0, 2.1, 2.3, 3.3], "600 K": [2.9, 2.9, 3.0, 3.4], "900 K": [3.5, 3.5, 3.5, 3.7]}, "highest_power_factor_over_relaxation_time_1e10_W_per_m_K2_s": {"300 K": 8.8, "600 K": 21, "900 K": 29}, "doping_at_that_power_factor_per_cm3": {"300 K": 7e+20, "600 K": 1e+21, "900 K": 1e+21}, "seebeck_coefficient_at_that_power_factor_microvolt_per_K": {"300 K": 109, "600 K": 161, "900 K": 217}, "gap_of_these_bands_eV": 3.73}, "ground_state": {"method": "r²SCAN+rVV10", "program": "dft", "energy_above_hull_meV_per_atom": 13, "magnetic_order": "none"}, "notes_on_the_results": {"notes": ["The bands have a gap of 3.73 eV, against a gap of 3.75 eV without spin–orbit coupling.", "Within 0.3 eV of their top, the valence bands have maxima at Γ (one valley), at Γ (one valley, 0.07 eV lower), at Γ (one valley, 0.28 eV lower), at the zone-boundary point k = (0.5, 0.5, 0) (one valley, shared by 2 bands, 0.28 eV lower) and further off at other points. Here k is in the reciprocal axes of the conventional cell. Valleys with a barrier of under 15 meV between them count as one.", "The highest power factor is sought among the dopings of 10¹⁷ to 10²¹ per cm³ that give the coefficient the carriers' own sign, and leave the Fermi level within 0.5 eV of the gap. At 600 and 900 K it is still rising at one of those limits.", "The remaining notes are on the crystal's structure and ground state.", "The crystal lies 13 meV per atom above another structure of this formula, one built by analogy with a form of CsHS, in space group I4/m."]}, "run_times": {"this_property": ["r²SCAN single point, 2 runs (6 atoms): 7 s (60 k-points) and 8 s (270 k-points) on 4 vCPUs (AMD EPYC).", "r²SCAN single point with band energies, 2 runs (6 atoms, 60 k-points): 6 s (bands at 5 k-points) and 12 s (bands at 134 k-points) on 4 vCPUs (AMD EPYC).", "r²SCAN+SOC single point with band energies, 3 runs (6 atoms, 60 k-points): from 7 s (bands at 46 k-points) to 10 s (bands at 84 k-points) on 16 vCPUs (AMD EPYC), summing to 25 s.", "BoltzTraP2, band interpolation and Boltzmann transport (6 atoms, 6 bands, 172 irreducible k-points): 5 s on 4 vCPUs (AMD EPYC).", "BoltzTraP2, band interpolation and search for valleys (6 atoms, 6 bands, 172 irreducible k-points): 3 s on 4 vCPUs (AMD EPYC).", "Together these used 9.4 vCPU-minutes."]}}